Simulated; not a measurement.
{"formula": "YPdF6", "space_group": "P-1", "property": "orbital make-up of the electronic states", "method": {"name": "r²SCAN, with Löwdin's projections of the states", "program": "our DFT code", "known_error": "In our tests on 61 crystals, our DFT code and VASP agreed within 0.05 eV on a centre and 1 point on a share nine times in ten, but another choice of orbitals often changes a share by 10 to 60% of itself, and typically moves a centre by 0.1 eV, or by 0.3 for an early metal's d and 0.7 for a metal's p."}, "notes": ["Our DFT code projects the states on free atoms' orbitals, made orthogonal by Löwdin's method, and our own script averages over energy, so counts and shares are approximate.", "A shell's centre is the mean energy of the middle 80% of its filled states, over all its element's atoms, and its marks are the means around their 10% and 90% points. Its count includes its share of the bonds, so a formally empty shell has one too.", "What a shell has below the lowest energy that is counted, as in the 2s bands of N, O and F, is left out, so its count can be short.", "Energies are from the valence-band top, and states are counted down to −12 eV. A shell may have gaps between its marks, so its centre is a mean and needn't be a level. Weight in a distant band can pull a mark far out, and the centre too.", "The shares of the highest filled and the lowest empty state are means over any states that are degenerate with them. Those within 0.3 eV can differ, since a flatter band nearby can outweigh that state.", "The rest of the states lies in shells that aren't named, such as most elements' outer s, or in no orbital, as between the atoms. Most metals' empty p shells aren't projected on, so their neighbours' counts and shares take in part of that weight.", "The d shell of Y is wide enough to take in part of the neighbours' states, so its weight in the filled states can be too high.", "The remaining notes are on the crystal's structure and ground state.", "r²SCAN can choose the wrong magnetic order, or give one to a crystal that really has none."], "caution": "The crystal's structure or ground state is in some doubt; see the notes after the results.", "structure": {"cell": {"a": 5.112, "b": 5.278, "c": 5.704, "alpha": 90.11, "beta": 115.66, "gamma": 117.79}, "sites": [["Y", "1a", 0, 0, 0], ["Pd", "1g", 0, 0.5, 0.5], ["F", "2i", 0.141, 0.4034, 0.2605], ["F", "2i", 0.1497, 0.2711, 0.7364], ["F", "2i", 0.4885, 0.8925, 0.7518]], "relaxed_in": "r²SCAN", "starting_structure": "a calculated one from the Alexandria database"}, "values": {"filled_shells": {"Y 4d": {"electrons_per_atom": 0.9, "centre_eV": -4.21, "lower_mark_eV": -6.0, "upper_mark_eV": -2.1}, "Pd 4d": {"electrons_per_atom": 7.9, "centre_eV": -3.04, "lower_mark_eV": -6.2, "upper_mark_eV": -0.9}, "F 2p": {"electrons_per_atom": 5.6, "centre_eV": -3.78, "lower_mark_eV": -5.7, "upper_mark_eV": -2.1}}, "shares_within_0.3_eV_of_the_valence_band_top_percent": {"Pd 4d": 51, "F 2p": 43, "Y 4d": 2, "the rest": 5}, "shares_within_0.3_eV_of_the_conduction_band_bottom_percent": {"Pd 4d": 55, "F 2p": 37, "Y 4d": 2, "the rest": 6}, "shares_of_the_highest_filled_state_percent": {"Pd 4d": 50, "F 2p": 45, "Y 4d": 1, "the rest": 5}, "shares_of_the_lowest_empty_state_percent": {"Pd 4d": 56, "F 2p": 34, "Y 4d": 4, "the rest": 6}}, "ground_state": {"method": "r²SCAN", "program": "our DFT code", "energy_above_hull_meV_per_atom": 108, "magnetic_order": "antiferromagnetic"}, "notes_on_the_results": {"notes": ["The remaining notes are on the crystal's structure and ground state.", "The crystal's relaxation began in space group R-3 with 8 atoms in the primitive cell, and didn't keep that symmetry.", "Without a U, the gap in r²SCAN of a compound with moments on an open d shell can be several times too narrow."]}, "run_times": {"this_property": ["Our DFT code, r²SCAN single point with density of states (16 atoms, 90 k-points, 792-point k-mesh for the density of states, spin-polarised): 46 s on 16 vCPUs (AMD EPYC)."]}}